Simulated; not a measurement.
{"formula": "Mn4Co3Ni", "space_group": "I4/mmm", "property": "plasma frequency and Fermi velocity", "method": {"name": "r²SCAN", "program": "The DFT code and BoltzTraP2 26.3.1", "known_error": "In our tests on 28 metals, its plasma frequencies missed the measured ones by 13% in the median and were mostly too high, most of all in the magnets Fe and FeSn, at 1.7 and 2.6 times the measured."}, "notes": ["BoltzTraP2 interpolated the bands from 3434 irreducible k-points. The sums over the Fermi surface are at 300 K, without spin–orbit coupling. The plasma frequency is Drude's, unscreened. All electrons are taken to have one mean free path λ, which isn't calculated. Correlations that make electrons heavier are left out.", "These are the figures of the magnetic order that is given, and can change much with that order.", "The remaining notes are on the crystal's structure and ground state.", "r²SCAN puts the magnetic metals Cr, Fe and Co too low in energy beside many of their compounds, so one that has been made can seem unstable, most of all where that element is among its competing phases.", "r²SCAN can give a metal moments that are too large, or that the real one lacks, and can choose the wrong order.", "r²SCAN's large moments on Mn made several metals' volumes over 5% too large in our tests."], "values": {"plasma_frequency_eV": 4.06, "rms_fermi_velocity_1e5_m_per_s": 2.93, "resistivity_times_mean_free_path_1e-16_ohm_m2": 10.4, "lowest_plasma_frequency_eV": 3.92, "highest_plasma_frequency_eV": 4.13, "resistivity_times_mean_free_path_along_best_axis_1e-16_ohm_m2": 10.1, "resistivity_times_mean_free_path_along_worst_axis_1e-16_ohm_m2": 11.0, "spin_polarisation_of_current_percent": 81}, "structure": {"cell": {"a": 4.046, "c": 11.446}, "sites": [["Mn", "8g", 0, 0.5, 0.1266], ["Co", "2a", 0, 0, 0], ["Co", "4e", 0, 0, 0.25], ["Ni", "2b", 0, 0, 0.5]], "relaxed_in": "r²SCAN", "starting_structure": "a calculated one from the Alexandria database"}, "ground_state": {"method": "r²SCAN", "program": "dft", "energy_above_hull_meV_per_atom": 48, "magnetic_order": "ferromagnetic"}, "notes_on_the_results": {"notes": ["The plasma frequency is 4.13 eV in the ab plane and 3.92 along c, with a root mean square of 4.06.", "The resistivity times λ is 10.1 × 10⁻¹⁶ Ω m² in the ab plane and 11.0 along c, with a harmonic mean of 10.4.", "The mean plasma frequency is 3.86 eV for the majority spin and 1.27 eV for the minority spin, which add in squares. In these sums the two spins have 0.81 and 0.05 states per eV and atom, with root-mean-square velocities of 2.87 and 3.75 × 10⁵ m/s. With one relaxation time, the current's spin polarisation is 81%, in favour of the majority spin."]}, "run_times": {"this_property": ["r²SCAN single point with band energies, 19 runs (8 atoms, 864 k-points, spin-polarised): from 12 s (bands at 87 k-points) to 39 s (bands at 263 k-points) on 16 vCPUs, summing to 7.5 min.", "BoltzTraP2, band interpolation and Boltzmann transport, 4 runs (8 atoms, 14 bands): from 14 s (87 irreducible k-points) to 24 s (1,237 irreducible k-points) on 4 vCPUs (Intel Xeon), summing to 68 s.", "BoltzTraP2, band interpolation and Boltzmann transport (8 atoms, 14 bands, 3,434 irreducible k-points): 62 s on 32 vCPUs (AMD EPYC).", "Together these used 2.6 vCPU-hours."]}}